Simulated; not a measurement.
{"material": "RhSn₂ on SiGe(001)", "family": "metallic compounds on silicon and germanium", "design": {"semiconductor": "SiGe", "face": "(001)", "contact": "RhSn2"}, "name": "RhSn₂ on SiGe(001)", "semiconductor": "SiGe", "semiconductor_face": "(001)", "contact": "RhSn2", "contact_structure": "relaxed from COD 1523795", "contact_space_group": "I4/mcm", "spin": "none, so any magnetic order is left out", "terminating_element": null, "segregated_element": null, "method": "Periodic cells of alternating semiconductor and contact, each with two interfaces and its own orientation of the contact, which takes the strain. The learned potential PET-MAD chose each cell's endings and arrangement. Our DFT code then relaxed all but the semiconductor's middle in r²SCAN (PAW, 480 eV). A barrier joins r²SCAN's Fermi level to the bulk's HSE06 band edges through the electrostatic potential in that middle, with spin–orbit coupling in the valence edge. It and the interface energy are means of the cell's two interfaces. The interface energy is against the bulk semiconductor and the strained contact, whose strain energy is the learned potential's, at the chemical potentials given, which are in the middle of any range that is left free, and against the pure element for any added atoms. That with no reservoir has each cell at the potentials that favour it least, of those that the two crystals allow. A relaxation has settled once its forces are under 0.12 eV/Å and the next step promises under 0.03 eV, or once they are under 0.35 eV/Å and two steps have gained under 0.03 eV.", "check_against_measurements": {"summary": "This method failed its comparison with measurements on such contacts. Against published barriers of 12 compound contacts on Si and Ge, half of them sputtered nitrides and most with one reading, it was 0.30 eV off (root mean square). The difference between two contacts was 0.36 eV off, which is worse than the 0.26 eV of predicting none, and had the right sign in only 7 of 18 pairs that differ by 0.2 eV or more. Three of the nitrides, including the worst miss, had an amorphous layer at the interface, which the calculation lacks, but it fails without them too. SiGe and interface energies are unchecked. So these values are this method's, and aren't known to be a real contact's.", "properties": {}}, "notes": ["every interface is clean and at 0 K; the search lets the outer 3 to 4 Å of each crystal mix, which for a reactive metal can take up most or all of the contact, as that may be only 11 Å thick", "the search is short and can miss the lowest arrangement, and the barriers have no image lowering or band bending", "the k-mesh is shifted to leave out the zone's centre, so states at a band's very edge aren't sampled; a negative barrier means that the Fermi level lies in the band, and its size is rough", "VASP supplied the band edges' small steps from the k-mesh to the true extrema, and the spin–orbit shift", "SiGe is an ordered crystal, which stands for the alloy with equal parts"], "caution": "Some of these results are doubtful; see the notes after them.", "electron_barrier_eV": 0.83, "hole_barrier_eV": 0.21, "hse06_band_gap_eV": 1.03, "interface_energy_J_per_m2": 0.67, "interface_energy_with_no_reservoir_J_per_m2": 1.03, "values_are": "means over the cells", "cells_without_a_result": 0, "barrier_standard_error_eV": 0.08, "barrier_standard_error_is": "from the 0.14 eV by which such a contact's cells usually scatter", "chemical_potentials_against_the_elements_eV": {"Si": 0.01, "Ge": 0.01, "Rh": -0.67, "Sn": -0.33}, "cells": [{"contact_face": "(110)", "contact_strains_percent": [1.6, -3.0], "area_angstrom2": 76.9, "formula": "Ge46Rh26Si51Sn36", "electron_barrier_eV": 0.73, "hole_barrier_eV": 0.3, "interface_energy_J_per_m2": 0.67, "k_mesh": [6, 2, 1], "largest_force_eV_per_angstrom": 0.084, "relaxation_settled": true, "thickest_mixed_layer_angstrom": 0.1, "contact_atoms": 62, "contact_atoms_over_3.6_angstrom_from_the_semiconductors": 38, "structure_from_the_learned_potential": {"lattice_angstrom": [[3.921, 3.921, 0.0], [-11.762, 7.841, 0.0], [-2.046, 1.693, 41.904]], "species": ["Sn", "Sn", "Sn", "Sn", "Sn", "Sn", "Sn", "Sn", "Sn", "Rh", "Rh", "Rh", "Rh", "Rh", "Rh", "Rh", "Ge", "Si", "Si", "Si", "Si", "Si", "Ge", "Ge", "Ge", "Ge", "Ge", "Si", "Si", "Si", "Si", "Si", "Ge", "Ge", "Ge", "Ge", "Ge", "Si", "Si", "Si", "Si", "Si", "Ge", "Ge", "Ge", "Ge", "Ge", "Si", "Si", "Si", "Si", "Si", "Ge", "Ge", "Ge", "Ge", "Ge", "Si", "Si", "Si", "Si", "Si", "Ge", "Ge", "Ge", "Ge", "Ge", "Si", "Si", "Si", "Si", "Si", "Ge", "Ge", "Ge", "Ge", "Ge", "Si", "Si", "Si", "Si", "Si", "Ge", "Ge", "Ge", "Ge", "Ge", "Si", "Si", "Si", "Si", "Si", "Ge", "Ge", "Ge", "Ge", "Ge", "Si", "Si", "Si", "Si", "Si", "Ge", "Ge", "Ge", "Ge", "Ge", "Si", "Si", "Si", "Si", "Si", "Si", "Rh", "Rh", "Rh", "Rh", "Rh", "Rh", "Rh", "Sn", "Sn", "Sn", "Sn", "Sn", "Sn", "Sn", "Sn", "Sn", "Sn", "Sn", "Sn", "Rh", "Rh", "Rh", "Rh", "Rh", "Rh", "Sn", "Sn", "Sn", "Sn", "Sn", "Sn", "Sn", "Sn", "Sn", "Sn", "Sn", "Sn", "Rh", "Rh", "Rh", "Rh", "Rh", "Rh", "Sn", "Sn", "Sn"], "cartesian_positions_angstrom": [[-6.788, 6.872, -15.821], [-8.685, 9.05, -15.716], [-1.47, 5.589, -15.729], [-3.634, 7.634, -15.766], [-2.345, 2.516, -15.47], [0.03, 0.352, -15.515], [-4.575, 4.99, -14.154], [-5.62, 9.894, -14.132], [1.112, 3.388, -13.832], [-2.164, 4.306, -13.522], [-9.973, 8.402, -13.413], [-5.695, 7.394, -13.465], [-0.912, 1.652, -13.333], [-7.112, 4.96, -13.498], [-8.126, 10.348, -13.303], [0.143, 5.845, -12.861], [-2.144, 6.712, -12.82], [-7.802, 7.914, -12.372], [0.238, 0.208, -11.758], [-0.716, 3.88, -11.655], [-4.257, 7.723, -11.704], [-3.165, 3.84, -11.446], [-7.852, 9.775, -10.639], [-7.827, 5.981, -10.634], [-0.062, 2.022, -10.295], [0.036, 5.802, -10.249], [-3.915, 5.814, -10.295], [-5.884, 9.83, -9.212], [-9.732, 9.836, -9.114], [-5.967, 5.876, -9.074], [-1.958, 5.935, -8.936], [-1.956, 1.888, -8.881], [-9.791, 7.84, -7.735], [-5.901, 7.884, -7.729], [-5.914, 3.977, -7.586], [-1.958, 3.926, -7.59], [2.006, 3.844, -7.564], [0.062, -0.007, -6.242], [-3.977, 7.849, -6.252], [-7.846, 7.846, -6.291], [0.013, 3.908, -6.224], [-3.93, 3.935, -6.227], [0.0, 1.96, -4.852], [-7.841, 5.881, -4.852], [-7.841, 9.802, -4.852], [0.0, 5.881, -4.852], [-3.921, 5.881, -4.852], [-5.881, 9.802, -3.465], [-1.96, 5.881, -3.465], [-5.881, 5.881, -3.465], [1.96, 1.96, -3.465], [-1.96, 1.96, -3.465], [-9.802, 7.841, -2.079], [-5.881, 3.921, -2.079], [-5.881, 7.841, -2.079], [1.96, 3.921, -2.079], [-1.96, 3.921, -2.079], [-3.921, 7.841, -0.693], [0.0, 3.921, -0.693], [-3.921, 3.921, -0.693], [-7.841, 7.841, -0.693], [0.0, 0.0, -0.693], [-7.841, 5.881, 0.693], [0.0, 5.881, 0.693], [-3.921, 5.881, 0.693], [-7.841, 9.802, 0.693], [0.0, 1.96, 0.693], [-1.96, 5.881, 2.079], [1.96, 1.96, 2.079], [-1.96, 1.96, 2.079], [-5.881, 5.881, 2.079], [-5.881, 9.802, 2.079], [-5.881, 3.921, 3.465], [1.96, 3.921, 3.465], [-1.96, 3.921, 3.465], [-5.881, 7.841, 3.465], [-9.802, 7.841, 3.465], [0.0, 3.921, 4.852], [-7.841, 7.841, 4.852], [0.0, 0.0, 4.852], [-3.921, 3.921, 4.852], [-3.921, 7.841, 4.852], [0.028, 5.876, 6.229], [-7.863, 9.81, 6.258], [0.028, 1.95, 6.254], [-3.923, 5.878, 6.236], [-7.874, 5.885, 6.235], [-5.911, 5.886, 7.599], [-1.936, 5.859, 7.595], [-1.934, 1.896, 7.629], [-5.909, 9.864, 7.649], [1.962, 1.961, 7.707], [-5.959, 7.869, 8.958], [-1.966, 7.828, 8.958], [-1.877, 3.874, 8.953], [-9.836, 7.857, 9.145], [1.98, 3.916, 9.126], [-3.991, 7.828, 10.282], [-3.854, 3.887, 10.266], [-7.823, 7.908, 10.492], [-0.014, 3.84, 10.491], [3.9, 3.936, 10.617], [-3.875, 5.843, 11.601], [-7.767, 5.826, 11.692], [-0.034, 5.905, 11.693], [0.042, 1.984, 12.044], [-7.9, 9.798, 12.032], [-5.803, 5.047, 12.828], [-1.984, 6.531, 12.945], [-5.721, 10.095, 13.129], [-2.165, 1.847, 13.223], [1.962, 1.937, 13.784], [-4.617, 8.066, 14.348], [-4.019, 5.827, 14.226], [-0.392, 2.282, 14.666], [-9.159, 7.657, 14.839], [-6.682, 9.024, 14.997], [1.559, 4.142, 14.845], [-2.253, 7.915, 14.922], [-3.295, 3.043, 14.973], [-1.242, 4.912, 15.251], [-7.74, 11.536, 15.507], [-6.701, 6.469, 15.537], [-2.078, 1.932, 16.986], [-4.413, 4.294, 16.99], [0.944, 2.815, 17.115], [-3.507, 7.325, 17.182], [-5.456, 9.543, 17.23], [-8.623, 8.766, 17.205], [-7.797, 11.637, 18.552], [-6.488, 6.428, 18.574], [-1.247, 5.098, 18.403], [-0.665, 2.51, 19.296], [-7.071, 9.003, 19.416], [-1.957, 7.745, 19.487], [1.325, 4.459, 19.413], [-9.145, 7.162, 19.465], [-3.814, 5.659, 19.228], [-3.24, 3.136, 20.15], [-9.785, 9.725, 20.185], [-4.52, 8.368, 20.209], [-0.225, 4.079, 21.671], [-6.773, 10.616, 21.661], [-5.426, 5.345, 21.666], [-1.036, 0.979, 21.666], [-7.543, 7.462, 21.667], [-2.311, 6.153, 21.672], [-9.792, 9.714, 23.135], [-4.525, 8.354, 23.146], [-3.215, 3.167, 23.206], [1.363, 4.521, 24.022], [-9.087, 7.0, 23.913], [-3.905, 5.794, 23.839], [-0.612, 2.548, 23.946], [-7.216, 9.06, 23.858], [-1.816, 7.649, 24.155], [-1.238, 5.093, 24.947], [-7.79, 11.648, 24.761], [-6.514, 6.392, 24.758]]}, "structure_relaxed_in_r2scan": {"lattice_angstrom": [[3.921, 3.921, 0.0], [-11.762, 7.841, 0.0], [-2.086, 1.684, 41.886]], "species": ["Sn", "Sn", "Sn", "Sn", "Sn", "Sn", "Sn", "Sn", "Sn", "Rh", "Rh", "Rh", "Rh", "Rh", "Rh", "Rh", "Ge", "Si", "Si", "Si", "Si", "Si", "Ge", "Ge", "Ge", "Ge", "Ge", "Si", "Si", "Si", "Si", "Si", "Ge", "Ge", "Ge", "Ge", "Ge", "Si", "Si", "Si", "Si", "Si", "Ge", "Ge", "Ge", "Ge", "Ge", "Si", "Si", "Si", "Si", "Si", "Ge", "Ge", "Ge", "Ge", "Ge", "Si", "Si", "Si", "Si", "Si", "Ge", "Ge", "Ge", "Ge", "Ge", "Si", "Si", "Si", "Si", "Si", "Ge", "Ge", "Ge", "Ge", "Ge", "Si", "Si", "Si", "Si", "Si", "Ge", "Ge", "Ge", "Ge", "Ge", "Si", "Si", "Si", "Si", "Si", "Ge", "Ge", "Ge", "Ge", "Ge", "Si", "Si", "Si", "Si", "Si", "Ge", "Ge", "Ge", "Ge", "Ge", "Si", "Si", "Si", "Si", "Si", "Si", "Rh", "Rh", "Rh", "Rh", "Rh", "Rh", "Rh", "Sn", "Sn", "Sn", "Sn", "Sn", "Sn", "Sn", "Sn", "Sn", "Sn", "Sn", "Sn", "Rh", "Rh", "Rh", "Rh", "Rh", "Rh", "Sn", "Sn", "Sn", "Sn", "Sn", "Sn", "Sn", "Sn", "Sn", "Sn", "Sn", "Sn", "Rh", "Rh", "Rh", "Rh", "Rh", "Rh", "Sn", "Sn", "Sn"], "cartesian_positions_angstrom": [[-6.76, 6.879, -15.812], [-8.682, 9.049, -15.691], [-1.433, 5.576, -15.707], [-3.608, 7.638, -15.773], [-2.302, 2.506, -15.437], [0.042, 0.367, -15.487], [-4.567, 5.017, -14.104], [-5.653, 9.855, -14.087], [1.131, 3.389, -13.813], [-2.151, 4.292, -13.505], [-9.973, 8.369, -13.391], [-5.718, 7.366, -13.414], [-0.879, 1.692, -13.247], [-7.124, 4.941, -13.499], [-8.153, 10.35, -13.268], [0.124, 5.869, -12.896], [-2.158, 6.708, -12.834], [-7.822, 7.914, -12.298], [0.289, 0.171, -11.704], [-0.707, 3.869, -11.662], [-4.274, 7.768, -11.678], [-3.178, 3.834, -11.441], [-7.861, 9.75, -10.595], [-7.837, 5.992, -10.598], [-0.067, 2.013, -10.297], [0.038, 5.787, -10.266], [-3.92, 5.814, -10.323], [-5.887, 9.832, -9.164], [-9.753, 9.837, -9.084], [-5.956, 5.878, -9.059], [-1.964, 5.914, -8.951], [-1.96, 1.886, -8.883], [-9.805, 7.843, -7.711], [-5.898, 7.875, -7.709], [-5.908, 3.961, -7.598], [-1.965, 3.921, -7.599], [1.994, 3.853, -7.56], [0.045, -0.006, -6.233], [-3.963, 7.848, -6.25], [-7.848, 7.848, -6.281], [0.001, 3.907, -6.224], [-3.931, 3.932, -6.229], [0.0, 1.96, -4.852], [-7.841, 5.881, -4.852], [-7.841, 9.802, -4.852], [0.0, 5.881, -4.852], [-3.921, 5.881, -4.852], [-5.881, 9.802, -3.465], [-1.96, 5.881, -3.465], [-5.881, 5.881, -3.465], [1.96, 1.96, -3.465], [-1.96, 1.96, -3.465], [-9.802, 7.841, -2.079], [-5.881, 3.921, -2.079], [-5.881, 7.841, -2.079], [1.96, 3.921, -2.079], [-1.96, 3.921, -2.079], [-3.921, 7.841, -0.693], [0.0, 3.921, -0.693], [-3.921, 3.921, -0.693], [-7.841, 7.841, -0.693], [0.0, 0.0, -0.693], [-7.841, 5.881, 0.693], [0.0, 5.881, 0.693], [-3.921, 5.881, 0.693], [-7.841, 9.802, 0.693], [0.0, 1.96, 0.693], [-1.96, 5.881, 2.079], [1.96, 1.96, 2.079], [-1.96, 1.96, 2.079], [-5.881, 5.881, 2.079], [-5.881, 9.802, 2.079], [-5.881, 3.921, 3.465], [1.96, 3.921, 3.465], [-1.96, 3.921, 3.465], [-5.881, 7.841, 3.465], [-9.802, 7.841, 3.465], [0.0, 3.921, 4.852], [-7.841, 7.841, 4.852], [0.0, 0.0, 4.852], [-3.921, 3.921, 4.852], [-3.921, 7.841, 4.852], [0.022, 5.878, 6.229], [-7.861, 9.809, 6.257], [0.026, 1.951, 6.253], [-3.923, 5.879, 6.241], [-7.867, 5.885, 6.236], [-5.907, 5.885, 7.608], [-1.937, 5.871, 7.602], [-1.938, 1.916, 7.623], [-5.904, 9.852, 7.644], [1.962, 1.964, 7.698], [-5.943, 7.866, 8.968], [-1.964, 7.834, 8.977], [-1.887, 3.887, 8.958], [-9.825, 7.852, 9.127], [1.977, 3.93, 9.106], [-3.98, 7.839, 10.301], [-3.856, 3.891, 10.275], [-7.824, 7.9, 10.478], [-0.009, 3.87, 10.475], [3.9, 3.937, 10.575], [-3.867, 5.849, 11.616], [-7.764, 5.835, 11.718], [-0.034, 5.922, 11.713], [0.079, 1.991, 12.003], [-7.899, 9.804, 12.002], [-5.794, 5.061, 12.828], [-1.983, 6.536, 12.954], [-5.744, 10.1, 13.12], [-2.102, 1.793, 13.165], [1.974, 1.95, 13.724], [-4.611, 8.079, 14.342], [-4.037, 5.853, 14.279], [-0.387, 2.306, 14.657], [-9.13, 7.668, 14.804], [-6.688, 9.042, 14.998], [1.594, 4.141, 14.82], [-2.237, 7.92, 14.922], [-3.307, 3.0, 14.902], [-1.237, 4.886, 15.197], [-7.702, 11.566, 15.449], [-6.726, 6.476, 15.502], [-2.116, 1.937, 16.971], [-4.394, 4.266, 16.962], [0.93, 2.829, 17.093], [-3.494, 7.31, 17.158], [-5.457, 9.542, 17.234], [-8.63, 8.769, 17.201], [-7.791, 11.642, 18.534], [-6.478, 6.425, 18.548], [-1.268, 5.081, 18.338], [-0.677, 2.504, 19.241], [-7.064, 8.988, 19.403], [-1.978, 7.745, 19.502], [1.303, 4.456, 19.454], [-9.152, 7.162, 19.476], [-3.82, 5.653, 19.202], [-3.251, 3.14, 20.125], [-9.793, 9.729, 20.17], [-4.516, 8.369, 20.195], [-0.232, 4.08, 21.666], [-6.778, 10.624, 21.654], [-5.426, 5.345, 21.662], [-1.044, 0.974, 21.654], [-7.54, 7.456, 21.666], [-2.308, 6.152, 21.664], [-9.804, 9.716, 23.134], [-4.538, 8.35, 23.134], [-3.227, 3.177, 23.209], [1.342, 4.526, 24.076], [-9.069, 6.978, 23.924], [-3.903, 5.816, 23.816], [-0.615, 2.539, 23.879], [-7.231, 9.077, 23.838], [-1.81, 7.649, 24.166], [-1.232, 5.099, 24.984], [-7.813, 11.632, 24.769], [-6.512, 6.37, 24.77]]}}, {"contact_face": "(110)", "contact_strains_percent": [4.9, -6.0], "area_angstrom2": 76.9, "formula": "Ge40Rh24Si42Sn38", "electron_barrier_eV": 0.83, "hole_barrier_eV": 0.2, "interface_energy_J_per_m2": 0.55, "rough_electron_barriers_at_the_semiconductors_upper_and_lower_faces_from_the_field_in_its_middle_eV": [0.89, 0.78], "k_mesh": [6, 2, 1], "largest_force_eV_per_angstrom": 0.104, "relaxation_settled": true, "thickest_mixed_layer_angstrom": 0.0, "contact_atoms": 62, "contact_atoms_over_3.6_angstrom_from_the_semiconductors": 38, "structure_from_the_learned_potential": {"lattice_angstrom": [[3.921, 3.921, 0.0], [-11.762, 7.841, 0.0], [3.627, -5.22, 38.835]], "species": ["Sn", "Sn", "Sn", "Sn", "Sn", "Sn", "Sn", "Sn", "Rh", "Rh", "Rh", "Rh", "Rh", "Sn", "Rh", "Si", "Si", "Si", "Ge", "Ge", "Ge", "Ge", "Ge", "Si", "Si", "Si", "Si", "Si", "Ge", "Ge", "Ge", "Ge", "Ge", "Si", "Si", "Si", "Si", "Si", "Ge", "Ge", "Ge", "Ge", "Ge", "Si", "Si", "Si", "Si", "Si", "Ge", "Ge", "Ge", "Ge", "Ge", "Si", "Si", "Si", "Si", "Si", "Ge", "Ge", "Ge", "Ge", "Ge", "Si", "Si", "Si", "Si", "Si", "Ge", "Ge", "Ge", "Ge", "Ge", "Si", "Si", "Si", "Si", "Si", "Ge", "Ge", "Ge", "Ge", "Ge", "Si", "Si", "Si", "Si", "Si", "Ge", "Ge", "Ge", "Ge", "Ge", "Si", "Si", "Si", "Si", "Sn", "Sn", "Rh", "Rh", "Rh", "Rh", "Rh", "Rh", "Sn", "Sn", "Sn", "Sn", "Sn", "Sn", "Sn", "Sn", "Sn", "Sn", "Sn", "Sn", "Rh", "Rh", "Rh", "Rh", "Rh", "Rh", "Sn", "Sn", "Sn", "Sn", "Sn", "Sn", "Sn", "Sn", "Sn", "Sn", "Sn", "Sn", "Rh", "Rh", "Rh", "Rh", "Rh", "Rh", "Sn", "Sn", "Sn"], "cartesian_positions_angstrom": [[-2.066, 1.806, -14.989], [-1.322, 4.901, -15.014], [-6.4, 5.894, -14.978], [-7.574, 11.474, -14.916], [-8.62, 8.256, -14.937], [-3.618, 6.85, -14.819], [1.258, 2.826, -13.343], [-5.628, 9.082, -13.303], [0.228, 5.291, -12.896], [-7.49, 6.96, -12.878], [-8.044, 9.937, -12.777], [-2.682, 5.34, -12.701], [-0.835, 1.347, -12.65], [-4.774, 3.798, -12.566], [-3.428, 8.081, -12.346], [-1.313, 3.574, -12.218], [-11.12, 7.839, -11.497], [-8.807, 8.116, -11.442], [-3.785, 6.291, -10.677], [-7.722, 5.81, -10.581], [0.013, 5.242, -10.449], [-0.208, 2.263, -10.264], [-7.875, 9.91, -10.138], [-5.747, 5.943, -9.201], [-1.951, 5.861, -9.141], [-5.751, 9.763, -9.057], [1.843, 2.035, -8.939], [-2.095, 1.88, -8.919], [-5.81, 3.944, -7.762], [-5.816, 7.81, -7.659], [-2.067, 3.941, -7.652], [-9.786, 7.824, -7.654], [1.928, 3.92, -7.483], [0.032, -0.011, -6.221], [-3.851, 7.842, -6.289], [-7.807, 7.844, -6.269], [-0.09, 3.922, -6.228], [-3.964, 3.932, -6.234], [0.0, 1.96, -4.852], [-7.841, 5.881, -4.852], [-7.841, 9.802, -4.852], [0.0, 5.881, -4.852], [-3.921, 5.881, -4.852], [-5.881, 9.802, -3.465], [-1.96, 5.881, -3.465], [-5.881, 5.881, -3.465], [1.96, 1.96, -3.465], [-1.96, 1.96, -3.465], [-9.802, 7.841, -2.079], [-5.881, 3.921, -2.079], [-5.881, 7.841, -2.079], [1.96, 3.921, -2.079], [-1.96, 3.921, -2.079], [-3.921, 7.841, -0.693], [0.0, 3.921, -0.693], [-3.921, 3.921, -0.693], [-7.841, 7.841, -0.693], [0.0, 0.0, -0.693], [-7.841, 5.881, 0.693], [0.0, 5.881, 0.693], [-3.921, 5.881, 0.693], [-7.841, 9.802, 0.693], [0.0, 1.96, 0.693], [-1.96, 5.881, 2.079], [1.96, 1.96, 2.079], [-1.96, 1.96, 2.079], [-5.881, 5.881, 2.079], [-5.881, 9.802, 2.079], [-5.881, 3.921, 3.465], [1.96, 3.921, 3.465], [-1.96, 3.921, 3.465], [-5.881, 7.841, 3.465], [-9.802, 7.841, 3.465], [0.0, 3.921, 4.852], [-7.841, 7.841, 4.852], [0.0, 0.0, 4.852], [-3.921, 3.921, 4.852], [-3.921, 7.841, 4.852], [0.001, 5.88, 6.226], [-7.839, 9.848, 6.224], [0.062, 1.961, 6.279], [-3.979, 5.878, 6.278], [-7.844, 5.832, 6.225], [-5.883, 9.796, 7.607], [-1.981, 5.84, 7.608], [-1.939, 1.995, 7.606], [-5.967, 5.833, 7.729], [-9.714, 9.841, 7.732], [-6.566, 7.867, 8.884], [-9.116, 7.801, 8.884], [1.933, 4.037, 9.056], [-1.96, 3.916, 9.036], [-1.939, 7.716, 9.062], [-0.021, 4.198, 10.444], [-3.901, 3.637, 10.445], [-6.671, 8.095, 11.274], [-9.016, 7.572, 11.277], [-2.796, 6.653, 11.453], [-1.137, 1.17, 11.456], [0.001, 5.874, 12.09], [-4.429, 4.623, 12.522], [0.499, 3.202, 12.518], [-5.882, 9.793, 12.651], [-5.111, 7.203, 12.749], [-10.576, 8.466, 12.748], [-8.537, 10.264, 12.954], [-7.151, 5.405, 12.956], [-1.964, 3.916, 13.117], [1.1, 4.779, 14.662], [-1.11, 6.97, 14.667], [-9.29, 7.42, 14.844], [-6.392, 8.247, 14.849], [-3.982, 6.095, 14.878], [0.054, 1.735, 14.877], [-7.162, 5.237, 16.133], [-1.966, 3.915, 16.188], [-8.525, 10.431, 16.125], [-5.889, 9.794, 17.081], [-4.545, 4.568, 17.051], [0.605, 3.258, 17.055], [-5.205, 7.19, 17.124], [0.0, 5.875, 17.009], [-10.462, 8.487, 17.106], [-7.839, 7.834, 17.857], [-2.582, 6.562, 17.851], [-1.345, 1.258, 17.838], [-4.706, 8.734, 19.361], [-3.414, 3.48, 19.316], [1.777, 2.197, 19.328], [-5.7, 5.647, 19.338], [-0.518, 4.335, 19.326], [-7.043, 10.849, 19.351], [-2.592, 6.536, 20.837], [-1.345, 1.283, 20.819], [-7.828, 7.844, 20.82], [-5.214, 7.185, 21.609], [0.01, 5.861, 21.538], [-10.498, 8.489, 21.508], [-4.53, 4.57, 21.606], [0.542, 3.207, 21.652], [-5.781, 9.831, 21.699], [-7.092, 5.285, 22.504], [-1.979, 3.894, 22.496], [-8.568, 10.426, 22.504]]}, "structure_relaxed_in_r2scan": {"lattice_angstrom": [[3.921, 3.921, 0.0], [-11.762, 7.841, 0.0], [3.623, -5.224, 38.841]], "species": ["Sn", "Sn", "Sn", "Sn", "Sn", "Sn", "Sn", "Sn", "Rh", "Rh", "Rh", "Rh", "Rh", "Sn", "Rh", "Si", "Si", "Si", "Ge", "Ge", "Ge", "Ge", "Ge", "Si", "Si", "Si", "Si", "Si", "Ge", "Ge", "Ge", "Ge", "Ge", "Si", "Si", "Si", "Si", "Si", "Ge", "Ge", "Ge", "Ge", "Ge", "Si", "Si", "Si", "Si", "Si", "Ge", "Ge", "Ge", "Ge", "Ge", "Si", "Si", "Si", "Si", "Si", "Ge", "Ge", "Ge", "Ge", "Ge", "Si", "Si", "Si", "Si", "Si", "Ge", "Ge", "Ge", "Ge", "Ge", "Si", "Si", "Si", "Si", "Si", "Ge", "Ge", "Ge", "Ge", "Ge", "Si", "Si", "Si", "Si", "Si", "Ge", "Ge", "Ge", "Ge", "Ge", "Si", "Si", "Si", "Si", "Sn", "Sn", "Rh", "Rh", "Rh", "Rh", "Rh", "Rh", "Sn", "Sn", "Sn", "Sn", "Sn", "Sn", "Sn", "Sn", "Sn", "Sn", "Sn", "Sn", "Rh", "Rh", "Rh", "Rh", "Rh", "Rh", "Sn", "Sn", "Sn", "Sn", "Sn", "Sn", "Sn", "Sn", "Sn", "Sn", "Sn", "Sn", "Rh", "Rh", "Rh", "Rh", "Rh", "Rh", "Sn", "Sn", "Sn"], "cartesian_positions_angstrom": [[-2.07, 1.831, -14.984], [-1.317, 4.928, -15.009], [-6.414, 5.87, -14.962], [-7.579, 11.458, -14.936], [-8.627, 8.262, -14.945], [-3.631, 6.829, -14.783], [1.247, 2.836, -13.322], [-5.647, 9.028, -13.274], [0.222, 5.304, -12.885], [-7.528, 6.959, -12.885], [-8.056, 9.961, -12.753], [-2.663, 5.341, -12.676], [-0.833, 1.315, -12.646], [-4.747, 3.821, -12.509], [-3.397, 8.091, -12.349], [-1.328, 3.561, -12.218], [-11.128, 7.846, -11.459], [-8.82, 8.112, -11.449], [-3.777, 6.306, -10.662], [-7.716, 5.805, -10.581], [0.004, 5.232, -10.434], [-0.198, 2.273, -10.252], [-7.872, 9.888, -10.126], [-5.743, 5.946, -9.194], [-1.964, 5.856, -9.129], [-5.734, 9.756, -9.044], [1.848, 2.039, -8.915], [-2.092, 1.879, -8.914], [-5.803, 3.944, -7.751], [-5.814, 7.806, -7.649], [-2.064, 3.945, -7.643], [-9.794, 7.821, -7.653], [1.928, 3.922, -7.477], [0.032, -0.015, -6.214], [-3.85, 7.842, -6.283], [-7.812, 7.847, -6.265], [-0.087, 3.921, -6.225], [-3.957, 3.93, -6.225], [0.0, 1.96, -4.852], [-7.841, 5.881, -4.852], [-7.841, 9.802, -4.852], [0.0, 5.881, -4.852], [-3.921, 5.881, -4.852], [-5.881, 9.802, -3.465], [-1.96, 5.881, -3.465], [-5.881, 5.881, -3.465], [1.96, 1.96, -3.465], [-1.96, 1.96, -3.465], [-9.802, 7.841, -2.079], [-5.881, 3.921, -2.079], [-5.881, 7.841, -2.079], [1.96, 3.921, -2.079], [-1.96, 3.921, -2.079], [-3.921, 7.841, -0.693], [0.0, 3.921, -0.693], [-3.921, 3.921, -0.693], [-7.841, 7.841, -0.693], [0.0, 0.0, -0.693], [-7.841, 5.881, 0.693], [0.0, 5.881, 0.693], [-3.921, 5.881, 0.693], [-7.841, 9.802, 0.693], [0.0, 1.96, 0.693], [-1.96, 5.881, 2.079], [1.96, 1.96, 2.079], [-1.96, 1.96, 2.079], [-5.881, 5.881, 2.079], [-5.881, 9.802, 2.079], [-5.881, 3.921, 3.465], [1.96, 3.921, 3.465], [-1.96, 3.921, 3.465], [-5.881, 7.841, 3.465], [-9.802, 7.841, 3.465], [0.0, 3.921, 4.852], [-7.841, 7.841, 4.852], [0.0, 0.0, 4.852], [-3.921, 3.921, 4.852], [-3.921, 7.841, 4.852], [0.001, 5.881, 6.221], [-7.838, 9.849, 6.22], [0.049, 1.966, 6.276], [-3.965, 5.875, 6.276], [-7.84, 5.833, 6.22], [-5.878, 9.8, 7.589], [-1.963, 5.847, 7.607], [-1.953, 1.992, 7.606], [-5.954, 5.833, 7.706], [-9.724, 9.846, 7.706], [-6.558, 7.863, 8.849], [-9.117, 7.816, 8.848], [1.924, 4.027, 9.054], [-1.959, 3.919, 9.044], [-1.925, 7.731, 9.057], [-0.016, 4.202, 10.441], [-3.901, 3.63, 10.441], [-6.667, 8.093, 11.235], [-9.019, 7.581, 11.234], [-2.843, 6.612, 11.396], [-1.077, 1.22, 11.394], [0.001, 5.877, 12.095], [-4.417, 4.632, 12.528], [0.494, 3.197, 12.527], [-5.882, 9.796, 12.6], [-5.141, 7.186, 12.728], [-10.542, 8.482, 12.732], [-8.529, 10.294, 12.918], [-7.156, 5.377, 12.919], [-1.961, 3.911, 13.101], [1.119, 4.774, 14.657], [-1.117, 6.972, 14.652], [-9.289, 7.398, 14.833], [-6.396, 8.269, 14.828], [-4.01, 6.089, 14.876], [0.081, 1.731, 14.875], [-7.156, 5.216, 16.131], [-1.972, 3.914, 16.193], [-8.534, 10.455, 16.126], [-5.895, 9.791, 17.098], [-4.543, 4.575, 17.106], [0.568, 3.246, 17.108], [-5.197, 7.19, 17.09], [0.001, 5.881, 16.95], [-10.441, 8.497, 17.09], [-7.832, 7.836, 17.846], [-2.573, 6.551, 17.844], [-1.356, 1.26, 17.843], [-4.697, 8.726, 19.363], [-3.405, 3.479, 19.325], [1.781, 2.201, 19.335], [-5.703, 5.657, 19.345], [-0.532, 4.333, 19.341], [-7.029, 10.852, 19.349], [-2.594, 6.538, 20.838], [-1.351, 1.278, 20.837], [-7.823, 7.856, 20.838], [-5.265, 7.175, 21.616], [0.02, 5.865, 21.54], [-10.483, 8.49, 21.5], [-4.496, 4.58, 21.631], [0.478, 3.187, 21.667], [-5.725, 9.845, 21.688], [-7.085, 5.268, 22.544], [-1.993, 3.884, 22.545], [-8.577, 10.446, 22.495]]}}, {"contact_face": "(001)", "contact_strains_percent": [-3.6, -3.6], "area_angstrom2": 76.9, "formula": "Ge44Rh18Si43Sn32", "electron_barrier_eV": 0.92, "hole_barrier_eV": 0.11, "interface_energy_J_per_m2": 0.8, "rough_electron_barriers_at_the_semiconductors_upper_and_lower_faces_from_the_field_in_its_middle_eV": [1.02, 0.83], "k_mesh": [4, 4, 1], "largest_force_eV_per_angstrom": 0.063, "relaxation_settled": true, "thickest_mixed_layer_angstrom": 0.0, "contact_atoms": 50, "contact_atoms_over_3.6_angstrom_from_the_semiconductors": 30, "structure_from_the_learned_potential": {"lattice_angstrom": [[3.921, 7.841, 0.0], [-7.841, 3.921, 0.0], [-1.902, 4.965, 36.84]], "species": ["Rh", "Rh", "Rh", "Rh", "Sn", "Sn", "Sn", "Sn", "Sn", "Sn", "Sn", "Sn", "Rh", "Rh", "Rh", "Rh", "Ge", "Ge", "Ge", "Ge", "Si", "Si", "Si", "Si", "Ge", "Ge", "Ge", "Ge", "Ge", "Si", "Si", "Si", "Si", "Si", "Ge", "Ge", "Ge", "Ge", "Ge", "Si", "Si", "Si", "Si", "Si", "Ge", "Ge", "Ge", "Ge", "Ge", "Si", "Si", "Si", "Si", "Si", "Ge", "Ge", "Ge", "Ge", "Ge", "Si", "Si", "Si", "Si", "Si", "Ge", "Ge", "Ge", "Ge", "Ge", "Si", "Si", "Si", "Si", "Si", "Ge", "Ge", "Ge", "Ge", "Ge", "Si", "Si", "Si", "Si", "Si", "Ge", "Ge", "Ge", "Ge", "Ge", "Si", "Si", "Si", "Si", "Si", "Ge", "Ge", "Ge", "Ge", "Ge", "Si", "Si", "Si", "Si", "Rh", "Rh", "Sn", "Sn", "Sn", "Sn", "Sn", "Sn", "Sn", "Sn", "Rh", "Rh", "Rh", "Rh", "Sn", "Sn", "Sn", "Sn", "Sn", "Sn", "Sn", "Sn", "Rh", "Rh", "Rh", "Rh", "Sn", "Sn", "Sn", "Sn", "Sn", "Sn", "Sn", "Sn"], "cartesian_positions_angstrom": [[-3.992, 10.675, -16.835], [-0.091, 8.736, -16.816], [-2.033, 4.814, -16.722], [-5.936, 6.812, -16.732], [-6.154, 4.494, -15.508], [2.262, 8.523, -15.501], [-0.353, 6.346, -15.329], [-0.326, 3.183, -15.172], [-3.676, 6.44, -15.128], [-2.357, 9.095, -15.136], [2.304, 5.264, -15.068], [-3.611, 3.139, -15.035], [-3.877, 11.01, -13.954], [-0.053, 8.53, -13.94], [-1.972, 4.716, -13.642], [-5.864, 7.042, -13.603], [-1.975, 7.084, -12.812], [1.958, 7.783, -12.82], [-5.854, 4.715, -12.778], [0.01, 3.944, -12.181], [-3.636, 4.086, -11.993], [-4.206, 7.678, -11.993], [-3.839, 11.708, -11.596], [-0.062, 7.912, -11.578], [-3.901, 2.158, -10.442], [-0.083, 2.077, -10.452], [-3.93, 9.624, -10.448], [0.071, 5.794, -10.432], [-3.912, 5.889, -10.387], [-1.959, 9.805, -9.068], [-5.921, 5.89, -9.065], [-1.924, 5.881, -9.047], [1.993, 5.851, -9.008], [-1.986, 2.001, -9.003], [-5.924, 3.927, -7.661], [-1.916, 7.846, -7.654], [1.962, 7.845, -7.644], [-5.875, 7.818, -7.621], [-1.965, 3.947, -7.612], [0.013, 7.841, -6.239], [-3.949, 3.925, -6.255], [-3.896, 7.839, -6.256], [-0.011, 0.002, -6.241], [0.002, 3.922, -6.234], [-3.921, 1.96, -4.852], [-3.921, 5.881, -4.852], [-3.921, 9.802, -4.852], [0.0, 1.96, -4.852], [0.0, 5.881, -4.852], [1.96, 5.881, -3.465], [-1.96, 1.96, -3.465], [-1.96, 5.881, -3.465], [-1.96, 9.802, -3.465], [-5.881, 5.881, -3.465], [1.96, 7.841, -2.079], [-1.96, 3.921, -2.079], [-1.96, 7.841, -2.079], [-5.881, 3.921, -2.079], [1.96, 3.921, -2.079], [-3.921, 7.841, -0.693], [0.0, 0.0, -0.693], [0.0, 3.921, -0.693], [0.0, 7.841, -0.693], [-3.921, 3.921, -0.693], [-3.921, 9.802, 0.693], [0.0, 1.96, 0.693], [0.0, 5.881, 0.693], [-3.921, 1.96, 0.693], [-3.921, 5.881, 0.693], [-1.96, 5.881, 2.079], [-1.96, 9.802, 2.079], [-5.881, 5.881, 2.079], [1.96, 5.881, 2.079], [-1.96, 1.96, 2.079], [-1.96, 7.841, 3.465], [-5.881, 3.921, 3.465], [1.96, 3.921, 3.465], [1.96, 7.841, 3.465], [-1.96, 3.921, 3.465], [0.0, 3.921, 4.852], [0.0, 7.841, 4.852], [-3.921, 3.921, 4.852], [-3.921, 7.841, 4.852], [0.0, 0.0, 4.852], [0.065, 5.894, 6.238], [-3.982, 1.945, 6.238], [-3.827, 5.895, 6.212], [-3.92, 9.8, 6.325], [-0.091, 1.944, 6.212], [-5.881, 5.878, 7.429], [-2.071, 1.857, 7.656], [-1.848, 5.979, 7.656], [-1.945, 9.733, 7.749], [1.945, 5.942, 7.751], [-1.961, 3.917, 8.852], [-5.814, 3.999, 8.902], [1.892, 3.832, 8.903], [1.755, 7.851, 9.292], [-1.759, 7.821, 9.291], [0.062, 0.666, 10.093], [-3.985, 7.164, 10.094], [-3.89, 4.787, 10.142], [-0.034, 3.043, 10.141], [-0.003, 7.834, 11.125], [-1.961, 3.915, 11.356], [-2.315, 1.59, 12.56], [-1.606, 6.239, 12.563], [1.628, 6.25, 12.564], [-1.629, 9.421, 12.565], [-7.506, 4.23, 12.66], [-4.255, 7.521, 12.66], [0.37, 3.64, 12.734], [-4.288, 4.184, 12.739], [-3.921, 9.796, 14.046], [-5.879, 5.875, 14.098], [0.001, 7.834, 14.176], [-1.956, 3.91, 14.215], [-6.198, 3.57, 15.633], [-0.298, 5.544, 15.584], [-5.56, 8.178, 15.636], [-3.614, 2.279, 15.595], [-3.583, 5.582, 15.612], [2.302, 7.507, 15.582], [-0.331, 2.245, 15.623], [-2.297, 8.165, 15.58], [-5.875, 5.872, 17.096], [0.006, 7.832, 17.12], [-3.909, 9.795, 17.1], [-1.956, 3.907, 17.102], [-4.26, 7.518, 18.625], [-2.288, 1.606, 18.614], [-7.558, 4.236, 18.622], [-1.666, 6.227, 18.527], [-1.64, 9.464, 18.625], [0.332, 3.593, 18.593], [1.635, 6.193, 18.606], [-4.276, 4.199, 18.554]]}, "structure_relaxed_in_r2scan": {"lattice_angstrom": [[3.921, 7.841, 0.0], [-7.841, 3.921, 0.0], [-1.898, 4.965, 36.79]], "species": ["Rh", "Rh", "Rh", "Rh", "Sn", "Sn", "Sn", "Sn", "Sn", "Sn", "Sn", "Sn", "Rh", "Rh", "Rh", "Rh", "Ge", "Ge", "Ge", "Ge", "Si", "Si", "Si", "Si", "Ge", "Ge", "Ge", "Ge", "Ge", "Si", "Si", "Si", "Si", "Si", "Ge", "Ge", "Ge", "Ge", "Ge", "Si", "Si", "Si", "Si", "Si", "Ge", "Ge", "Ge", "Ge", "Ge", "Si", "Si", "Si", "Si", "Si", "Ge", "Ge", "Ge", "Ge", "Ge", "Si", "Si", "Si", "Si", "Si", "Ge", "Ge", "Ge", "Ge", "Ge", "Si", "Si", "Si", "Si", "Si", "Ge", "Ge", "Ge", "Ge", "Ge", "Si", "Si", "Si", "Si", "Si", "Ge", "Ge", "Ge", "Ge", "Ge", "Si", "Si", "Si", "Si", "Si", "Ge", "Ge", "Ge", "Ge", "Ge", "Si", "Si", "Si", "Si", "Rh", "Rh", "Sn", "Sn", "Sn", "Sn", "Sn", "Sn", "Sn", "Sn", "Rh", "Rh", "Rh", "Rh", "Sn", "Sn", "Sn", "Sn", "Sn", "Sn", "Sn", "Sn", "Rh", "Rh", "Rh", "Rh", "Sn", "Sn", "Sn", "Sn", "Sn", "Sn", "Sn", "Sn"], "cartesian_positions_angstrom": [[-3.976, 10.673, -16.81], [-0.097, 8.731, -16.795], [-2.039, 4.803, -16.705], [-5.962, 6.837, -16.73], [-6.141, 4.538, -15.491], [2.26, 8.519, -15.486], [-0.331, 6.346, -15.351], [-0.343, 3.177, -15.15], [-3.681, 6.423, -15.131], [-2.363, 9.132, -15.13], [2.333, 5.267, -15.03], [-3.597, 3.128, -14.994], [-3.86, 11.075, -13.934], [-0.074, 8.498, -13.922], [-1.952, 4.727, -13.624], [-5.882, 7.027, -13.582], [-1.997, 7.115, -12.804], [1.936, 7.703, -12.802], [-5.844, 4.688, -12.727], [0.003, 3.934, -12.166], [-3.618, 4.076, -11.964], [-4.226, 7.684, -11.959], [-3.868, 11.701, -11.564], [-0.06, 7.922, -11.548], [-3.891, 2.168, -10.416], [-0.073, 2.09, -10.433], [-3.95, 9.612, -10.425], [0.037, 5.771, -10.419], [-3.919, 5.885, -10.367], [-1.964, 9.8, -9.056], [-5.922, 5.888, -9.04], [-1.939, 5.875, -9.019], [1.974, 5.848, -8.991], [-1.982, 1.998, -8.979], [-5.929, 3.92, -7.654], [-1.918, 7.846, -7.644], [1.957, 7.841, -7.637], [-5.884, 7.819, -7.607], [-1.964, 3.943, -7.594], [0.012, 7.839, -6.235], [-3.952, 3.922, -6.25], [-3.9, 7.841, -6.252], [-0.014, 0.001, -6.238], [-0.0, 3.921, -6.224], [-3.921, 1.96, -4.852], [-3.921, 5.881, -4.852], [-3.921, 9.802, -4.852], [0.0, 1.96, -4.852], [0.0, 5.881, -4.852], [1.96, 5.881, -3.465], [-1.96, 1.96, -3.465], [-1.96, 5.881, -3.465], [-1.96, 9.802, -3.465], [-5.881, 5.881, -3.465], [1.96, 7.841, -2.079], [-1.96, 3.921, -2.079], [-1.96, 7.841, -2.079], [-5.881, 3.921, -2.079], [1.96, 3.921, -2.079], [-3.921, 7.841, -0.693], [0.0, 0.0, -0.693], [0.0, 3.921, -0.693], [0.0, 7.841, -0.693], [-3.921, 3.921, -0.693], [-3.921, 9.802, 0.693], [0.0, 1.96, 0.693], [0.0, 5.881, 0.693], [-3.921, 1.96, 0.693], [-3.921, 5.881, 0.693], [-1.96, 5.881, 2.079], [-1.96, 9.802, 2.079], [-5.881, 5.881, 2.079], [1.96, 5.881, 2.079], [-1.96, 1.96, 2.079], [-1.96, 7.841, 3.465], [-5.881, 3.921, 3.465], [1.96, 3.921, 3.465], [1.96, 7.841, 3.465], [-1.96, 3.921, 3.465], [0.0, 3.921, 4.852], [0.0, 7.841, 4.852], [-3.921, 3.921, 4.852], [-3.921, 7.841, 4.852], [0.0, 0.0, 4.852], [0.063, 5.896, 6.231], [-3.985, 1.945, 6.23], [-3.836, 5.901, 6.215], [-3.92, 9.801, 6.317], [-0.085, 1.94, 6.214], [-5.882, 5.88, 7.432], [-2.072, 1.854, 7.637], [-1.849, 5.984, 7.639], [-1.944, 9.733, 7.739], [1.943, 5.947, 7.739], [-1.957, 3.917, 8.821], [-5.802, 3.993, 8.902], [1.882, 3.846, 8.902], [1.749, 7.857, 9.278], [-1.75, 7.823, 9.28], [0.055, 0.67, 10.06], [-3.977, 7.166, 10.059], [-3.888, 4.792, 10.116], [-0.032, 3.044, 10.114], [0.001, 7.84, 11.111], [-1.963, 3.916, 11.298], [-2.333, 1.614, 12.508], [-1.592, 6.219, 12.5], [1.643, 6.244, 12.509], [-1.643, 9.43, 12.516], [-7.496, 4.243, 12.646], [-4.268, 7.516, 12.644], [0.379, 3.636, 12.716], [-4.299, 4.196, 12.717], [-3.921, 9.802, 14.07], [-5.879, 5.878, 14.142], [-0.008, 7.831, 14.146], [-1.965, 3.91, 14.196], [-6.189, 3.575, 15.625], [-0.293, 5.534, 15.539], [-5.56, 8.178, 15.621], [-3.619, 2.281, 15.554], [-3.573, 5.598, 15.606], [2.296, 7.504, 15.543], [-0.348, 2.229, 15.611], [-2.294, 8.169, 15.55], [-5.881, 5.878, 17.083], [0.017, 7.833, 17.071], [-3.907, 9.794, 17.087], [-1.954, 3.915, 17.068], [-4.252, 7.509, 18.595], [-2.282, 1.613, 18.575], [-7.562, 4.238, 18.586], [-1.659, 6.229, 18.495], [-1.64, 9.462, 18.572], [0.345, 3.61, 18.552], [1.633, 6.203, 18.562], [-4.275, 4.181, 18.523]]}}], "notes_on_the_results": {"notes": ["at hole barriers under 0.13 eV the Fermi level is inside r²SCAN's own valence band, whose holes may hold the barrier up", "the search could add or remove atoms at the chemical potentials given, as if from a reservoir, and the interface energy includes what that gained; had the two crystals been their only source, with pure elements left over, the same cells would give 1.03 J/m², or less if those elements reacted in turn"]}, "run_times": ["structure search with the learned potential PET-MAD, 3 runs (137 to 159 atoms): 592 to 836 s each on 16 vCPUs (AMD EPYC).", "r²SCAN relaxation in our DFT code, 3 runs (137 to 159 atoms): 253 to 408 s each on 16 vCPUs (AMD EPYC, Intel Xeon).", "r²SCAN single point in our DFT code (159 atoms): 1,141 s on 16 vCPUs (AMD EPYC).", "r²SCAN single point in our DFT code, 2 runs (137 to 144 atoms): 241 to 303 s each on 16 vCPUs (AMD EPYC)."]}